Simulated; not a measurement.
{"formula": "La4O4Se2S", "space_group": "Amm2", "property": "pair of antisites", "of": {"defect": "O and S on each other's sites", "ends_as": "another defect, in which an exchanged atom lies far from the site that it was given", "charge": 0}, "method": {"name": "r²SCAN supercell, relaxed in a fixed cell", "program": "dft", "known_error": "It wasn't checked against measurement; in our tests larger cells changed it by up to 0.52 eV, and may change it by more where the two atoms aren't neighbours or leave their sites."}, "notes": ["Two nearby atoms of unlike elements, from among O and S, were exchanged in a supercell of 66 atoms that repeats every 12.2 Å, and all atoms were relaxed in the fixed cell.", "Only the neutral defect was calculated, though in a crystal with a gap a charged one may cost less.", "An element's sites are numbered in the order in which the structure lists them.", "The remaining notes are on the crystal's structure and ground state.", "The gap in r²SCAN is typically 20 to 30% too narrow, by our tests."], "structure": {"cell": {"a": 8.497, "b": 4.082, "c": 13.141}, "sites": [["La", "2a", 0, 0, 0], ["La", "2b", 0.5, 0, 0.0249], ["La", "4c", 0.2326, 0, 0.6913], ["O", "2a", 0, 0, 0.5889], ["O", "2b", 0.5, 0, 0.6232], ["O", "4c", 0.2415, 0, 0.0948], ["Se", "4c", 0.3543, 0, 0.3633], ["S", "2a", 0, 0, 0.3149]], "relaxed_in": "r²SCAN", "starting_structure": "a calculated one, made by putting other elements into a structure from the Materials Project or the Crystallography Open Database and relaxing it with the learned potential PET-OMat"}, "values": {"energy_to_exchange_two_nearby_atoms_eV": 2.91}, "ground_state": {"method": "r²SCAN", "program": "dft", "energy_above_hull_meV_per_atom": 2, "magnetic_order": "none"}, "notes_on_the_results": {"notes": ["The cheapest pair is O2–S (5.34 Å), whose exchange takes 2.91 eV.", "The exchanged O ends 1.2 Å from the site that it was given, so the energy is that of what the swap turns into, and not of a plain pair of antisites. The distances that shorten by 0.4 Å or more, to under 3.6 Å, are 1 La–La from 3.95 to 3.54 Å, 2 La–O from 3.22 to 2.38 Å, 1 La–O from 3.27 to 2.54 Å, 1 O–S from 4.08 to 3.20 Å and 1 O–O from 3.60 to 3.13 Å. One O atom moves by 1.2 Å.", "The crystal's gap in r²SCAN is 1.96 eV, and the swap leaves no level deep in it, and no free electrons or holes.", "A learned potential (PET-OMat) gave DFT its first guesses, and found no other low minimum by pushing the atoms around this pair, leaving aside any in which it goes back. Also relaxed: O2–S (5.87 Å) from a pushed guess, 0.12 eV higher; O2–S (5.87 Å) from its first guess, 0.44 eV higher; O3–S (3.55 Å), 0.79 eV higher. A further pair was relaxed only with that potential, which puts O1–S (3.60 Å) higher, though it can misrank them. The relaxation kept any symmetry that the pair has, which may be all that stops its atoms from going back."]}, "run_times": {"this_property": ["The learned potential PET-OMat, relaxations of a supercell with an antisite pair (66 atoms, 4 defect positions): 37 s on 16 vCPUs (Intel Xeon).", "r²SCAN relaxation in a fixed cell, 5 runs (66 atoms, 8 k-points): from 41 s (6 steps) to 58 s (13 steps) on 16 vCPUs (AMD EPYC), summing to 3.9 min.", "r²SCAN single point, 10 runs (66 atoms): from 38 s (8 k-points, spin-polarised) to 72 s (16 k-points) on 16 vCPUs (AMD EPYC), summing to 8.9 min.", "r²SCAN single point, 2 runs (11 atoms): 13 s (48 k-points) and 29 s (96 k-points) on 4 vCPUs (AMD EPYC).", "Together these used 3.6 vCPU-hours.", "Its runs, timed or not, include those on the perfect crystal."]}}